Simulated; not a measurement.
{"formula": "ZrCu7Ga5", "space_group": "Imm2", "property": "relaxed structure and formation energy", "method": {"name": "r²SCAN", "program": "dft", "known_error": "On alloys and other crystals with few anions or none in our tests, it missed measured formation enthalpies by 0.05 eV per atom and volumes by 1.5% on average. Its competing phases and elements may have used any of our builds. Put on one zero, their energies agreed within 0.13 meV per atom in nine of ten, but about one magnetic run in fifty ended in another state."}, "notes": ["A learned potential took the relaxation's first steps, and DFT finished it. No distortion of lower symmetry was looked for, except any that an order of spins or orbitals brings, so the crystal may be unstable against one.", "The hull is built from a list of measured and predicted phases of these elements, in the same method. Most of those were relaxed by a learned potential and then loosely by DFT, which in a few left the potential's cell as it was.", "In our tests the cohesive energies of 22 transition metals missed by 0.4 eV per atom on average, and a compound carries its elements' errors in proportion.", "The states at the Fermi level are averaged over about 0.1 eV.", "A label such as Cu1 counts that element's sites, in the structure's order.", "The formation energy is relative to ω-Zr (lower in r²SCAN than its usual form), fcc Cu and α-Ga.", "Our list of phases has no other structure of this formula, so none was compared."], "structure": {"cell": {"a": 4.987, "b": 8.363, "c": 8.48}, "sites": [["Zr", "2a", 0, 0, 0], ["Cu", "2b", 0, 0.5, 0.299], ["Cu", "4d", 0, 0.2724, 0.5017], ["Cu", "8e", 0.2487, 0.2528, 0.7556], ["Ga", "2a", 0, 0, 0.3519], ["Ga", "2a", 0, 0, 0.6643], ["Ga", "2b", 0, 0.5, 0.6869], ["Ga", "4d", 0, 0.3442, 0.0103]], "relaxed_in": "r²SCAN", "before_relaxation": {"source": "a guess, made by putting other elements into another crystal's structure, and relaxing or resizing it with learned potentials", "space_group": "Imm2", "cell": {"a": 5.018, "b": 8.316, "c": 8.484}, "sites": [["Zr", "2a", 0, 0, 0], ["Cu", "2b", 0, 0.5, 0.3107], ["Cu", "4d", 0, 0.263, 0.5026], ["Cu", "8e", 0.2482, 0.2531, 0.7559], ["Ga", "2a", 0, 0, 0.3489], ["Ga", "2a", 0, 0, 0.6658], ["Ga", "2b", 0, 0.5, 0.6759], ["Ga", "4d", 0, 0.3474, 0.0115]]}}, "values": {"formation_energy_eV_per_atom": -0.238, "energy_above_hull_meV_per_atom": 8, "cohesive_energy_eV_per_atom": 3.86, "band_gap_eV": 0.0, "states_at_fermi_level_per_eV_per_atom": 0.27, "unenhanced_sommerfeld_coefficient_mJ_per_K2_per_mol_of_atoms": 0.63, "density_g_per_cm3": 8.31, "volume_Å3_per_atom": 13.6, "magnetic_order": "none", "dimensions_of_bonding": 3, "is_polar": true, "nearest_neighbours_Å": {"Cu–Cu": 2.44, "Cu–Ga": 2.47, "Zr–Ga": 2.85}, "neighbours": {"Zr": "6 Ga at 2.85 to 2.98 Å and 14 Cu at 3.02 to 3.25 Å", "Cu1": "6 Cu (4 at 2.48 and 2 at 2.56 Å), 4 Ga (2 at 2.74 and 2 at 2.77 Å) and 2 Zr at 3.02 Å", "Cu2 and Cu3": "5 Cu at 2.44 to 2.56 Å, 5 Ga at 2.47 to 2.68 Å and 2 Zr at 3.14 to 3.25 Å [distorted icosahedron]", "Ga1": "6 Cu (4 at 2.55 and 2 at 2.61 Å), 7 Ga (1 at 2.65, 2 at 2.86 and 4 at 3.12 Å) and 1 Zr at 2.98 Å", "Ga2": "8 Cu (4 at 2.57, 2 at 2.66 and 2 at 2.74 Å), 5 Ga (1 at 2.65 and 4 at 3.10 Å) and 1 Zr at 2.85 Å", "Ga3": "6 Cu (2 at 2.47 and 4 at 2.48 Å), 4 Ga (2 at 2.86 and 2 at 3.04 Å) and 2 Zr at 2.95 Å", "Ga4": "7 Cu at 2.56 to 2.77 Å, 6 Ga (1 at 2.61 and 5 at 3.04 to 3.12 Å) and 1 Zr at 2.88 Å"}, "lowest_mixture_of_other_formulas": [{"formula": "ZrCu6Ga6", "space_group": "Immm", "share_of_atoms": 0.571, "formation_energy_eV_per_atom": -0.271, "structure_is_from": "Alexandria"}, {"formula": "Cu3Ga", "space_group": "P6_3/mmc", "share_of_atoms": 0.308, "formation_energy_eV_per_atom": -0.105, "structure_is_from": "the Materials Project"}, {"formula": "Zr3Cu4Ga4", "space_group": "Immm", "share_of_atoms": 0.121, "formation_energy_eV_per_atom": -0.483, "structure_is_from": "Alexandria"}], "energy_above_that_mixture_meV_per_atom": 8}, "notes_on_the_results": {"notes": ["The relaxed crystal is itself among the listed phases, one built by analogy with a form of ZrCu₇Al₅.", "No lower state came from starting with parallel or opposed spins."]}, "run_times": {"relaxation_and_ground_state": ["The learned potential PET-MAD, first guess at the structure, which DFT may not use (13 atoms): 11 s on 4 vCPUs (AMD EPYC).", "r²SCAN single point, 6 runs (13 atoms): from 16 s (48 k-points, spin-polarised) to 35 s (180 k-points, spin-polarised, light settings) on 4 vCPUs (AMD EPYC), summing to 2.6 min.", "r²SCAN single point, 4 runs: from 11 s (13 atoms, 500 k-points) to 73 s (26 atoms, 128 k-points, spin-polarised, light settings) on 16 vCPUs, summing to 2.8 min.", "r²SCAN relaxation, 2 runs (13 atoms): 18 s (256 k-points, 5 steps) and 30 s (500 k-points, 4 steps) on 16 vCPUs.", "r²SCAN single point with band energies (13 atoms, 256 k-points, bands at 228 k-points): 25 s on 16 vCPUs (AMD EPYC).", "Together these used 75 vCPU-minutes."]}}